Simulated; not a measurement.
{"formula": "RhB", "space_group": "P6_3/mmc", "property": "orbital make-up of the electronic states", "method": {"name": "r²SCAN, with Löwdin's projections of the states", "program": "our DFT code", "known_error": "In our tests on 61 crystals, our DFT code and VASP agreed within 0.05 eV on a centre and 1 point on a share nine times in ten, but another choice of orbitals often changes a share by 10 to 60% of itself, and typically moves a centre by 0.1 eV, or by 0.3 for an early metal's d and 0.7 for a metal's p."}, "notes": ["Our DFT code projects the states on free atoms' orbitals, made orthogonal by Löwdin's method, and our own script averages over energy, so counts and shares are approximate.", "A shell's centre is the mean energy of the middle 80% of its filled states, over all its element's atoms, and its marks are the means around their 10% and 90% points. Its count includes its share of the bonds, so a formally empty shell has one too.", "Energies are from the Fermi level, and states are counted down to −12 eV, or −17 for B 2p. A shell may have gaps between its marks, so its centre is a mean and needn't be a level. Weight in a distant band can pull a mark far out, and the centre too.", "Densities of states are of both spins, and are converged to about 5%, except beside narrow peaks and in dips. Those at the Fermi level are averaged over about 0.1 eV, so beside a steep edge they take in its tail.", "The rest of the states lies in shells that aren't named, such as most elements' outer s, or in no orbital, as between the atoms. Most metals' empty p shells aren't projected on, so their neighbours' counts and shares take in part of that weight."], "caution": "The crystal's structure or ground state is in some doubt; see the notes after the results.", "structure": {"cell": {"a": 3.361, "c": 4.129}, "sites": [["Rh", "2c", "1/3", "2/3", 0.25], ["B", "2a", 0, 0, 0]], "relaxed_in": "r²SCAN", "starting_structure": "a calculated one from the Materials Project"}, "values": {"filled_shells": {"Rh 4d": {"electrons_per_atom": 8.1, "centre_eV": -3.88, "lower_mark_eV": -7.1, "upper_mark_eV": -1.5}, "B 2p": {"electrons_per_atom": 2.3, "centre_eV": -5.69, "lower_mark_eV": -9.4, "upper_mark_eV": -2.5}}, "states_at_the_fermi_level_per_eV_per_atom": 0.13, "mean_states_per_eV_per_atom_in_ranges_from_the_fermi_level": {"−1.5 to 0 eV": 0.29, "−0.3 to 0 eV": 0.13, "0 to 0.3 eV": 0.13, "0 to 1.5 eV": 0.37}, "shares_at_the_fermi_level_percent": {"Rh 4d": 59, "B 2p": 27, "the rest": 15}, "states_at_the_fermi_level_per_eV_per_atom_of_its_element": {"Rh 4d": 0.15, "B 2p": 0.067}}, "ground_state": {"method": "r²SCAN", "program": "our DFT code", "energy_above_hull_meV_per_atom": 0, "magnetic_order": "none"}, "notes_on_the_results": {"notes": ["Within 1.5 eV of the Fermi level the density of states, per eV and atom and averaged over about 0.1 eV, is highest (0.99) at +1.15 eV. It stays above half of that from +0.88 to +1.33 eV. Within 1.5 eV of the Fermi level it is lowest (0.13) at the Fermi level.", "The remaining notes are on the crystal's structure and ground state.", "Learned potentials relaxed some other structures of this formula and put them higher, and DFT didn't calculate them, so one may still be lower."]}, "run_times": {"this_property": ["Our DFT code, r²SCAN single point with density of states (4 atoms, 1,296 k-points, 7,744-point k-mesh for the density of states): 7 s on 4 vCPUs (AMD EPYC)."]}}